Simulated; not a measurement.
{"title": "Diffusion of Be through Ir, by vacancies", "series": ["Be in elemental metals, on the host's site", "Guests in Ir, on the host's site"], "method": "Plane-wave PAW DFT in our DFT code, in a neutral periodic cell of the ideal crystal, of fixed size, at 0 K, with no zero-point energy or spin–orbit coupling. The learned potential PET-OMat-S 1.0 proposed starting structures, and gives none of the values. r²SCAN relaxed them with quicker settings: a 2×2×2 k-mesh, a smearing of 0.2 eV, coarser grids, larger cores for a host's late metals, and plane waves that fade out around 390 eV. r²SCAN's energies are single points at those structures, on a 6×6×6 mesh (interpolated from a coarser one) with that cutoff at 570 eV and a search for lower electronic and magnetic states, and are extrapolated from a smearing of 0.1 eV to none. PBEsol, RPBE and optB86b-vdW gave single points on the coarse mesh, with spin only where r²SCAN has moments and with those structures stretched to each one's own lattice, and take r²SCAN's correction for the mesh.", "search": "The potential found 4 forms and tried 26 paths between them. r²SCAN then made 5 relaxations, screened the saddles that could matter by single points, and made 2 climbing-image elastic bands, from bent starts. No saddle's vibrations were calculated. The search allows one vacancy, within 4.9 Å of the guest, and at most one host atom on a wrong site, so it leaves out clusters of vacancies. This is diffusion through the perfect lattice, while in a real film grain boundaries are often much faster.", "definitions": "The migration barrier is the highest saddle of the lowest path found on which the guest can travel without end, over the defect's lowest form. The pair has to travel as a whole, so the vacancy must also get round the guest, or leave it and come back. A binding energy is positive where the two attract. The activation energies are the highest saddle over the lone guest on its site, with and without the cost of making the vacancy, and hold at low temperature while few guests are paired. But where a vacancy costs less than the binding energy, most guests on these sites are paired in equilibrium, so the one with equilibrium vacancies counts from the pair, and equals the migration barrier. Clusters aren't allowed for. A guest that prefers another sort of site has to pay that difference too. A removed host atom joins the host. A relaxation volume is by how much the defect would swell a free crystal, and directions are on the conventional cell's three axes.", "known_errors": "Against measurements, the main method's activation energies were 7% off on average (0.23 eV, and at worst 32% too low, for Pt in Pt) for self-diffusion in 9 metals, and 6% off on average (0.22 eV, and at worst 17% too high, for Al in Zr) for 14 solutes in Ni, W, Ti and Zr. Differences between guests in one host were off by 0.28 eV, which is 74% of their mean size, and 10 of the 11 over 0.3 eV had the right sign. That misses our mark for the differences. The barrier wasn't checked apart from the other terms. In tests, a final mesh 1.6 times as dense moved 9 barriers by 0.01 eV on average (0.4% of their size, and 0.03 eV at most), and 21 vacancies' formation energies by 0.03 eV on average (1.4% of their size, and 0.13 eV at most). Cells of twice the size moved 14 barriers by 0.09 eV on average (3.0% of their size, and 0.39 eV at most), and 12 vacancies' formation energies by 0.07 eV on average (2.3% of their size, and 0.29 eV at most). VASP in our DFT code's place moved 7 barriers by 0.01 eV on average (0.3% of their size, and 0.02 eV at most), and 4 vacancies' formation energies by 0.01 eV on average (0.3% of their size, and 0.02 eV at most). The search can miss a lower path or form. Of 53 routes that a test searched again, twice as hard and with other potentials, 4 ended with a saddle or a resting form over 0.1 eV lower, and 2 with one that much higher, by up to 23% of the barrier. Binding energies are less sure in proportion. The denser mesh moved 7 of them by 0.03 eV on average (9% of their size, and 0.06 eV at most), and the larger cells moved 10 by 0.04 eV (10%, and 0.14 eV at most).", "host": {"name": "Ir", "structure": "face-centred cubic", "space_group": "Fm-3m (225)", "r²SCAN lattice constants, Å": [3.845, 3.845, 3.845], "r²SCAN bulk modulus, GPa": 377, "supercell": "108 sites, at least 11.53 Å from their images"}, "values": {"migration barrier, eV": {"r²SCAN": 1.78, "PBEsol": 1.9, "RPBE": 1.63, "optB86b-vdW": 1.69}, "vacancy's formation energy, eV": {"r²SCAN": 1.66, "PBEsol": 1.84, "RPBE": 1.48, "optB86b-vdW": 1.75}, "activation energy with equilibrium vacancies, eV": {"r²SCAN": 3.5, "PBEsol": 3.86, "RPBE": 3.19, "optB86b-vdW": 3.53}, "binding energy of the lowest pair, eV": {"r²SCAN": -0.06, "PBEsol": -0.12, "RPBE": -0.08, "optB86b-vdW": -0.09}, "activation energy at a fixed concentration of vacancies, eV": {"r²SCAN": 1.84, "PBEsol": 2.02, "RPBE": 1.71, "optB86b-vdW": 1.78}, "r²SCAN binding energy of a pair 4.71 Å apart, eV": -0.06, "the path's highest hop that moves the guest": {"in which": "the guest moves 2.77 Å", "its top over the lowest pair, eV": {"r²SCAN": 0.21, "PBEsol": 0.3, "RPBE": 0.26, "optB86b-vdW": 0.22}}, "directions": "That barrier is for travel in all three dimensions.", "agreement": "r²SCAN, PBEsol, RPBE and optB86b-vdW put the migration barrier from 1.63 to 1.90 eV, a spread of 15% of r²SCAN's value."}, "rates": {"about": "Each is log₁₀ of a rate in s⁻¹, as ν exp(−E/kT) with that functional's energy. ν is 2.5 THz, the frequency in a sine-shaped well of the limiting hop's r²SCAN height, length and mass. That leaves out the entropy and the number of equivalent hops, which can add two or more decades, and an error of 0.1 eV is 0.75 decades at 400 °C.", "one pair's passages over the highest saddle": {"100 °C": {"r²SCAN": -11.6, "PBEsol": -13.2, "RPBE": -9.7, "optB86b-vdW": -10.5}, "400 °C": {"r²SCAN": -0.9, "PBEsol": -1.8, "RPBE": 0.2, "optB86b-vdW": -0.3}, "800 °C": {"r²SCAN": 4.0, "PBEsol": 3.5, "RPBE": 4.7, "optB86b-vdW": 4.4}}, "one guest atom's, with equilibrium vacancies": {"100 °C": {"r²SCAN": -34.9, "PBEsol": -39.7, "RPBE": -30.7, "optB86b-vdW": -35.3}, "400 °C": {"r²SCAN": -13.8, "PBEsol": -16.5, "RPBE": -11.5, "optB86b-vdW": -14.0}, "800 °C": {"r²SCAN": -4.0, "PBEsol": -5.7, "RPBE": -2.6, "optB86b-vdW": -4.2}}}, "the lowest form, in r²SCAN": {"form": "The guest is on a site of Ir, 0.04 Å from its centre. Empty site: Ir (4.8 Å from the guest).", "guest's nearest atoms' distances, Å": {"Ir": [2.65, 2.65, 2.67, 2.68, 2.68, 2.68, 2.68, 2.7, 2.7, 2.71, 2.75, 2.75]}, "guest's Bader charge, e": 1.62, "guest's Bader volume, Å³": 2.3, "guest's moment, μB": 0.0, "relaxation volume, Å³": -8.9, "atoms around the guest (x y z from it, Å)": "Ir -0.02 1.87 1.88; Ir 1.88 1.87 -0.02; Ir 1.89 -0.04 1.89; Ir -1.92 -0.05 1.87; Ir 1.87 -0.05 -1.92; Ir -1.92 1.87 -0.02; Ir -0.02 1.87 -1.92; Ir -0.02 -1.94 1.88; Ir 1.88 -1.94 -0.02; Ir -1.92 -0.05 -1.92; Ir -1.92 -1.97 -0.05; Ir -0.05 -1.97 -1.92"}, "the highest saddle, in r²SCAN": {"on a hop in which": "an atom of Ir moves 2.64 Å", "that atom's nearest atoms' distances, Å": {"Be": [2.24], "Ir": [2.44, 2.55, 2.66, 2.66, 2.86]}, "guest's nearest atoms' distances, Å": {"Ir": [2.24, 2.35, 2.35, 2.51, 2.58, 2.58, 2.68, 2.69, 2.9, 2.9]}, "guest's Bader charge, e": 1.63, "guest's Bader volume, Å³": 2.0, "guest's moment, μB": 0.0, "relaxation volume, Å³": -7.0, "atoms around the guest (x y z from it, Å)": "Ir -1.93 -0.82 0.81; Ir 1.55 1.77 0.15; Ir 1.55 -0.15 -1.77; Ir -0.37 1.76 -1.76; Ir 1.53 -0.16 2.07; Ir 1.53 -2.07 0.16; Ir -0.42 1.68 2.05; Ir -0.42 -2.05 -1.68; Ir -2.32 1.74 0.16; Ir -2.32 -0.16 -1.74; Ir -0.33 -2.12 2.11; Ir 3.46 -0.16 0.16"}, "path": {"about": "Energies here are r²SCAN's with the quicker settings, over form A, which is the lowest with the final ones. These hops can be repeated without end, and each round advances the guest by 1.36 Å along [1 0 -1] on average.", "forms": {"A": {"energy, eV": 0.0, "form": "The guest is on a site of Ir, 0.04 Å from its centre. Empty site: Ir (4.8 Å from the guest)."}, "B": {"energy, eV": 0.11, "form": "The guest is on a site of Ir, 0.03 Å from its centre. Empty site: Ir (2.7 Å from the guest)."}}, "hops": [{"from": "B", "to": "B", "in which": "an atom of Ir moves 2.64 Å", "top, eV": 1.88}, {"from": "B", "to": "B", "in which": "the guest moves 2.77 Å", "top, eV": 0.23}]}, "run_times": ["r²SCAN relaxation of the perfect supercell, in our DFT code (108 atoms): 62 s on 16 vCPUs (AMD EPYC).", "r²SCAN single points at the full cutoff, on the fine mesh with a search for lower electronic states, and on the coarse mesh, in our DFT code, 2 runs (107 to 108 atoms): 1,034 to 1,072 s each on 16 vCPUs (AMD EPYC).", "single points in PBEsol, RPBE, optB86b-vdW, in our DFT code, 2 runs (107 to 108 atoms): 226 to 270 s each on 8 vCPUs (AMD EPYC).", "relaxations of a reference crystal or molecule in each functional, in our DFT code, 4 runs (1 to 2 atoms): 8 to 21 s each on 8 vCPUs (AMD EPYC).", "a search for forms and paths with the learned potential PET-OMat-S 1.0, which only proposes structures (107 atoms): 172 s on 8 vCPUs (Intel Xeon).", "a stretch of the search for the lowest path, which is many r²SCAN relaxations and elastic bands, in our DFT code (107 atoms): 45 s on one H100.", "r²SCAN single points at the full cutoff, on the fine mesh with a search for lower electronic states, and on the coarse mesh, in our DFT code, 4 runs (107 to 108 atoms): 47 to 55 s each on one H100.", "single points in PBEsol, RPBE, optB86b-vdW, in our DFT code, 2 runs (107 to 108 atoms): 12 to 31 s each on one H100.", "a search for single sites' forms with the learned potential PET-OMat-S 1.0, which only proposes structures, 2 runs (107 to 108 atoms): 59 to 73 s each on 4 vCPUs (Intel Xeon).", "r²SCAN relaxations of one site, in our DFT code, 2 runs (107 to 108 atoms): 78 to 82 s each on 8 vCPUs (AMD EPYC)."]}